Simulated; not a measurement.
{"series": "on α-cristobalite SiO₂(101) with 4.9 single silanols per nm²: first a precursor of Al binds at O–H and loses Me as CH₄; and in this step H₂ replaces the grafted group's Me with H, releasing CH₄", "what_changes": "the rest of the precursor", "about": "These values are gathered from the members' own records, and the series may have further members that aren't given here. A pair of members is compared in the methods that have both. The methods disagree on it if two put it in opposite orders, each by more than any stated margin, and it's otherwise too close to tell if one is within that margin. Signs are counted likewise. A percentage is null where the mean size is within the margin. Agreement between methods doesn't show that they're right.", "quantities": [{"quantity": "the barrier from the lowest earlier minimum on the surface to the saddle, in eV", "methods_and_checks": [{"for": ["AlMe₂(OiPr) monomer", "AlMe₂Cl monomer"], "about": "Plane-wave PAW DFT on slabs in VASP 6.6.1, with no zero-point terms. A learned potential proposed the structures, r²SCAN+rVV10 converged them, and any other method is a single point on those. This sort of step missed our check against measurements. Against 4 measured apparent activation energies, of silanes with silica's OH and of water with Al–CH₃, with zero-point terms added, r²SCAN+rVV10 was off by 0.27 eV on average (31% of their mean size), and too low in 2. On the same structures the error was 0.26 eV (30%) in HSE06-D3(BJ), 0.28 eV (33%) in rev-vdW-DF2, 0.48 eV (56%) in RPBE. Of 5 differences over 0.3 eV between those cases, r²SCAN+rVV10 had the right sign in 3, and was off by 0.45 eV (55%) on average. One reference was measured in supercritical CO₂, and one is our slope through two measured rates. No barrier of a metal precursor, or on a nitride, was checked. As a rough test of energies, one molecule's ligand exchanges in r²SCAN+rVV10 released this share of a whole cycle's measured heat, which includes the film's condensation: 72% for Al₂O₃. These checks, and any counts of repeated searches, are from calculations in our DFT code, another code. On our DFT code's structures for 81 cases, VASP's barriers and energies differed from that code's by a mean 0.016 eV in r²SCAN+rVV10 (1.4% of their mean size), by 0.009 eV or less in HSE06-D3(BJ) and RPBE (under 1%), and by 0.031 eV in rev-vdW-DF2 (3%). In the 38 quickest of 64 cases that were repeated whole, r²SCAN+rVV10's values differed by a median 0.013 eV (1%). But three of those searches ended with another path or site, and had values up to fourfold, or 1.5 eV, apart. RPBE has no dispersion term, so can put a state that dispersion binds, as it does a large adsorbed molecule, far too high. The methods' agreement is therefore also counted without it."}, {"for": ["AlMe₃ monomer"], "about": "Plane-wave PAW DFT on slabs in VASP 6.6.1, with no zero-point terms. A learned potential proposed the structures, r²SCAN+rVV10 converged them, and any other method is a single point on those. This sort of step missed our check against measurements. Against 4 measured apparent activation energies, of silanes with silica's OH and of water with Al–CH₃, with zero-point terms added, r²SCAN+rVV10 was off by 0.27 eV on average (31% of their mean size), and too low in 2. On the same structures the error was 0.26 eV (30%) in HSE06-D3(BJ), 0.28 eV (33%) in rev-vdW-DF2, 0.48 eV (56%) in RPBE. Of 5 differences over 0.3 eV between those cases, r²SCAN+rVV10 had the right sign in 3, and was off by 0.45 eV (55%) on average. One reference was measured in supercritical CO₂, and one is our slope through two measured rates. No barrier of a metal precursor, or on a nitride, was checked. As a rough test of energies, one molecule's ligand exchanges in r²SCAN+rVV10 released this share of a whole cycle's measured heat, which includes the film's condensation: 72% for Al₂O₃. These checks, and any counts of repeated searches, are from calculations in our DFT code, another code. On our DFT code's structures for 81 cases, VASP's barriers and energies differed from that code's by a mean 0.016 eV in r²SCAN+rVV10 (1.4% of their mean size), by 0.009 eV or less in HSE06-D3(BJ) and RPBE (under 1%), and by 0.031 eV in rev-vdW-DF2 (3%). In the 38 quickest of 64 cases that were repeated whole, r²SCAN+rVV10's values differed by a median 0.013 eV (1%). But three of those searches ended with another path or site, and had values up to fourfold, or 1.5 eV, apart. RPBE has no dispersion term, so can put a state that dispersion binds, as it does a large adsorbed molecule, far too high. The methods' agreement is therefore also counted without it. A value “on a cluster” is a hybrid's on the slab, corrected to the named method on a cluster that is cut from it, and so isn't independent of that hybrid's."}], "members": [{"member": "AlMe₂(OiPr) monomer", "r²SCAN+rVV10": 1.86, "HSE06-D3(BJ)": 1.94, "rev-vdW-DF2": 1.92, "RPBE": 2.01}, {"member": "AlMe₂Cl monomer", "r²SCAN+rVV10": 1.81, "HSE06-D3(BJ)": 1.89, "rev-vdW-DF2": 1.88, "RPBE": 1.94}, {"member": "AlMe₃ monomer", "note": "Its own record lists a doubt.", "r²SCAN+rVV10": 1.65, "CCSD(T) on a cluster": 1.95, "HSE06-D3(BJ)": 1.69, "rev-vdW-DF2": 1.69, "RPBE": 1.58, "ωB97M-V on a cluster": 1.88}], "agreement": {"margin": 0.03, "all methods but RPBE and CCSD(T) on a cluster and ωB97M-V on a cluster": {"on_each_member's_sign": {"agree": 3, "disagree": 0}, "on_each_pair's_order": {"agree": 3, "disagree": 0}}, "all methods": {"on_each_member's_sign": {"agree": 3, "disagree": 0}, "on_each_pair's_order": {"agree": 3, "disagree": 0}}, "HSE06-D3(BJ) against r²SCAN+rVV10": {"on_each_member's_sign": {"agree": 3, "disagree": 0}, "on_each_pair's_order": {"agree": 3, "disagree": 0}, "mean_difference": 0.0667, "mean_absolute_difference_as_percent_of_the_mean_size": 3.8, "mean_absolute_difference_in_changes_between_members_as_percent_of_their_mean_size": 19.0}, "rev-vdW-DF2 against r²SCAN+rVV10": {"on_each_member's_sign": {"agree": 3, "disagree": 0}, "on_each_pair's_order": {"agree": 3, "disagree": 0}, "mean_difference": 0.0567, "mean_absolute_difference_as_percent_of_the_mean_size": 3.2, "mean_absolute_difference_in_changes_between_members_as_percent_of_their_mean_size": 14.3}, "RPBE against r²SCAN+rVV10": {"on_each_member's_sign": {"agree": 3, "disagree": 0}, "on_each_pair's_order": {"agree": 3, "disagree": 0}, "mean_difference": 0.07, "mean_absolute_difference_as_percent_of_the_mean_size": 6.6, "mean_absolute_difference_in_changes_between_members_as_percent_of_their_mean_size": 104.8}}}, {"quantity": "the largest rise on the whole way from the reactants to the products, any desorption included, in eV", "methods_and_checks": [{"for": ["AlMe₂(OiPr) monomer", "AlMe₂Cl monomer"], "about": "Plane-wave PAW DFT on slabs in VASP 6.6.1, with no zero-point terms. A learned potential proposed the structures, r²SCAN+rVV10 converged them, and any other method is a single point on those. This sort of step missed our check against measurements. Against 4 measured apparent activation energies, of silanes with silica's OH and of water with Al–CH₃, with zero-point terms added, r²SCAN+rVV10 was off by 0.27 eV on average (31% of their mean size), and too low in 2. On the same structures the error was 0.26 eV (30%) in HSE06-D3(BJ), 0.28 eV (33%) in rev-vdW-DF2, 0.48 eV (56%) in RPBE. Of 5 differences over 0.3 eV between those cases, r²SCAN+rVV10 had the right sign in 3, and was off by 0.45 eV (55%) on average. One reference was measured in supercritical CO₂, and one is our slope through two measured rates. No barrier of a metal precursor, or on a nitride, was checked. As a rough test of energies, one molecule's ligand exchanges in r²SCAN+rVV10 released this share of a whole cycle's measured heat, which includes the film's condensation: 72% for Al₂O₃. These checks, and any counts of repeated searches, are from calculations in our DFT code, another code. On our DFT code's structures for 81 cases, VASP's barriers and energies differed from that code's by a mean 0.016 eV in r²SCAN+rVV10 (1.4% of their mean size), by 0.009 eV or less in HSE06-D3(BJ) and RPBE (under 1%), and by 0.031 eV in rev-vdW-DF2 (3%). In the 38 quickest of 64 cases that were repeated whole, r²SCAN+rVV10's values differed by a median 0.013 eV (1%). But three of those searches ended with another path or site, and had values up to fourfold, or 1.5 eV, apart. RPBE has no dispersion term, so can put a state that dispersion binds, as it does a large adsorbed molecule, far too high. The methods' agreement is therefore also counted without it."}, {"for": ["AlMe₃ monomer"], "about": "Plane-wave PAW DFT on slabs in VASP 6.6.1, with no zero-point terms. A learned potential proposed the structures, r²SCAN+rVV10 converged them, and any other method is a single point on those. This sort of step missed our check against measurements. Against 4 measured apparent activation energies, of silanes with silica's OH and of water with Al–CH₃, with zero-point terms added, r²SCAN+rVV10 was off by 0.27 eV on average (31% of their mean size), and too low in 2. On the same structures the error was 0.26 eV (30%) in HSE06-D3(BJ), 0.28 eV (33%) in rev-vdW-DF2, 0.48 eV (56%) in RPBE. Of 5 differences over 0.3 eV between those cases, r²SCAN+rVV10 had the right sign in 3, and was off by 0.45 eV (55%) on average. One reference was measured in supercritical CO₂, and one is our slope through two measured rates. No barrier of a metal precursor, or on a nitride, was checked. As a rough test of energies, one molecule's ligand exchanges in r²SCAN+rVV10 released this share of a whole cycle's measured heat, which includes the film's condensation: 72% for Al₂O₃. These checks, and any counts of repeated searches, are from calculations in our DFT code, another code. On our DFT code's structures for 81 cases, VASP's barriers and energies differed from that code's by a mean 0.016 eV in r²SCAN+rVV10 (1.4% of their mean size), by 0.009 eV or less in HSE06-D3(BJ) and RPBE (under 1%), and by 0.031 eV in rev-vdW-DF2 (3%). In the 38 quickest of 64 cases that were repeated whole, r²SCAN+rVV10's values differed by a median 0.013 eV (1%). But three of those searches ended with another path or site, and had values up to fourfold, or 1.5 eV, apart. RPBE has no dispersion term, so can put a state that dispersion binds, as it does a large adsorbed molecule, far too high. The methods' agreement is therefore also counted without it. A value “on a cluster” is a hybrid's on the slab, corrected to the named method on a cluster that is cut from it, and so isn't independent of that hybrid's."}], "members": [{"member": "AlMe₂(OiPr) monomer", "r²SCAN+rVV10": 1.86, "HSE06-D3(BJ)": 1.94, "rev-vdW-DF2": 1.92, "RPBE": 2.06}, {"member": "AlMe₂Cl monomer", "r²SCAN+rVV10": 1.81, "HSE06-D3(BJ)": 1.89, "rev-vdW-DF2": 1.88, "RPBE": 1.98}, {"member": "AlMe₃ monomer", "note": "Its own record lists a doubt.", "r²SCAN+rVV10": 1.65, "CCSD(T) on a cluster": 1.95, "HSE06-D3(BJ)": 1.69, "rev-vdW-DF2": 1.69, "RPBE": 1.62, "ωB97M-V on a cluster": 1.88}], "agreement": {"margin": 0.03, "all methods but RPBE and CCSD(T) on a cluster and ωB97M-V on a cluster": {"on_each_member's_sign": {"agree": 3, "disagree": 0}, "on_each_pair's_order": {"agree": 3, "disagree": 0}}, "all methods": {"on_each_member's_sign": {"agree": 3, "disagree": 0}, "on_each_pair's_order": {"agree": 3, "disagree": 0}}, "HSE06-D3(BJ) against r²SCAN+rVV10": {"on_each_member's_sign": {"agree": 3, "disagree": 0}, "on_each_pair's_order": {"agree": 3, "disagree": 0}, "mean_difference": 0.0667, "mean_absolute_difference_as_percent_of_the_mean_size": 3.8, "mean_absolute_difference_in_changes_between_members_as_percent_of_their_mean_size": 19.0}, "rev-vdW-DF2 against r²SCAN+rVV10": {"on_each_member's_sign": {"agree": 3, "disagree": 0}, "on_each_pair's_order": {"agree": 3, "disagree": 0}, "mean_difference": 0.0567, "mean_absolute_difference_as_percent_of_the_mean_size": 3.2, "mean_absolute_difference_in_changes_between_members_as_percent_of_their_mean_size": 14.3}, "RPBE against r²SCAN+rVV10": {"on_each_member's_sign": {"agree": 3, "disagree": 0}, "on_each_pair's_order": {"agree": 3, "disagree": 0}, "mean_difference": 0.113, "mean_absolute_difference_as_percent_of_the_mean_size": 7.5, "mean_absolute_difference_in_changes_between_members_as_percent_of_their_mean_size": 109.5}}}, {"quantity": "the saddle's energy from the gas, in eV", "methods_and_checks": [{"for": ["AlMe₂(OiPr) monomer", "AlMe₂Cl monomer"], "about": "Plane-wave PAW DFT on slabs in VASP 6.6.1, with no zero-point terms. A learned potential proposed the structures, r²SCAN+rVV10 converged them, and any other method is a single point on those. This sort of step missed our check against measurements. Against 4 measured apparent activation energies, of silanes with silica's OH and of water with Al–CH₃, with zero-point terms added, r²SCAN+rVV10 was off by 0.27 eV on average (31% of their mean size), and too low in 2. On the same structures the error was 0.26 eV (30%) in HSE06-D3(BJ), 0.28 eV (33%) in rev-vdW-DF2, 0.48 eV (56%) in RPBE. Of 5 differences over 0.3 eV between those cases, r²SCAN+rVV10 had the right sign in 3, and was off by 0.45 eV (55%) on average. One reference was measured in supercritical CO₂, and one is our slope through two measured rates. No barrier of a metal precursor, or on a nitride, was checked. As a rough test of energies, one molecule's ligand exchanges in r²SCAN+rVV10 released this share of a whole cycle's measured heat, which includes the film's condensation: 72% for Al₂O₃. These checks, and any counts of repeated searches, are from calculations in our DFT code, another code. On our DFT code's structures for 81 cases, VASP's barriers and energies differed from that code's by a mean 0.016 eV in r²SCAN+rVV10 (1.4% of their mean size), by 0.009 eV or less in HSE06-D3(BJ) and RPBE (under 1%), and by 0.031 eV in rev-vdW-DF2 (3%). In the 38 quickest of 64 cases that were repeated whole, r²SCAN+rVV10's values differed by a median 0.013 eV (1%). But three of those searches ended with another path or site, and had values up to fourfold, or 1.5 eV, apart. RPBE has no dispersion term, so can put a state that dispersion binds, as it does a large adsorbed molecule, far too high. The methods' agreement is therefore also counted without it."}, {"for": ["AlMe₃ monomer"], "about": "Plane-wave PAW DFT on slabs in VASP 6.6.1, with no zero-point terms. A learned potential proposed the structures, r²SCAN+rVV10 converged them, and any other method is a single point on those. This sort of step missed our check against measurements. Against 4 measured apparent activation energies, of silanes with silica's OH and of water with Al–CH₃, with zero-point terms added, r²SCAN+rVV10 was off by 0.27 eV on average (31% of their mean size), and too low in 2. On the same structures the error was 0.26 eV (30%) in HSE06-D3(BJ), 0.28 eV (33%) in rev-vdW-DF2, 0.48 eV (56%) in RPBE. Of 5 differences over 0.3 eV between those cases, r²SCAN+rVV10 had the right sign in 3, and was off by 0.45 eV (55%) on average. One reference was measured in supercritical CO₂, and one is our slope through two measured rates. No barrier of a metal precursor, or on a nitride, was checked. As a rough test of energies, one molecule's ligand exchanges in r²SCAN+rVV10 released this share of a whole cycle's measured heat, which includes the film's condensation: 72% for Al₂O₃. These checks, and any counts of repeated searches, are from calculations in our DFT code, another code. On our DFT code's structures for 81 cases, VASP's barriers and energies differed from that code's by a mean 0.016 eV in r²SCAN+rVV10 (1.4% of their mean size), by 0.009 eV or less in HSE06-D3(BJ) and RPBE (under 1%), and by 0.031 eV in rev-vdW-DF2 (3%). In the 38 quickest of 64 cases that were repeated whole, r²SCAN+rVV10's values differed by a median 0.013 eV (1%). But three of those searches ended with another path or site, and had values up to fourfold, or 1.5 eV, apart. RPBE has no dispersion term, so can put a state that dispersion binds, as it does a large adsorbed molecule, far too high. The methods' agreement is therefore also counted without it. A value “on a cluster” is a hybrid's on the slab, corrected to the named method on a cluster that is cut from it, and so isn't independent of that hybrid's."}], "members": [{"member": "AlMe₂(OiPr) monomer", "r²SCAN+rVV10": 1.79, "HSE06-D3(BJ)": 1.85, "rev-vdW-DF2": 1.86, "RPBE": 2.06}, {"member": "AlMe₂Cl monomer", "r²SCAN+rVV10": 1.74, "HSE06-D3(BJ)": 1.81, "rev-vdW-DF2": 1.81, "RPBE": 1.98}, {"member": "AlMe₃ monomer", "note": "Its own record lists a doubt.", "r²SCAN+rVV10": 1.6, "CCSD(T) on a cluster": 1.9, "HSE06-D3(BJ)": 1.62, "rev-vdW-DF2": 1.61, "RPBE": 1.62, "ωB97M-V on a cluster": 1.82}], "agreement": {"margin": 0.03, "all methods but RPBE and CCSD(T) on a cluster and ωB97M-V on a cluster": {"on_each_member's_sign": {"agree": 3, "disagree": 0}, "on_each_pair's_order": {"agree": 3, "disagree": 0}}, "all methods": {"on_each_member's_sign": {"agree": 3, "disagree": 0}, "on_each_pair's_order": {"agree": 3, "disagree": 0}}, "HSE06-D3(BJ) against r²SCAN+rVV10": {"on_each_member's_sign": {"agree": 3, "disagree": 0}, "on_each_pair's_order": {"agree": 3, "disagree": 0}, "mean_difference": 0.05, "mean_absolute_difference_as_percent_of_the_mean_size": 2.9, "mean_absolute_difference_in_changes_between_members_as_percent_of_their_mean_size": 26.3}, "rev-vdW-DF2 against r²SCAN+rVV10": {"on_each_member's_sign": {"agree": 3, "disagree": 0}, "on_each_pair's_order": {"agree": 3, "disagree": 0}, "mean_difference": 0.05, "mean_absolute_difference_as_percent_of_the_mean_size": 2.9, "mean_absolute_difference_in_changes_between_members_as_percent_of_their_mean_size": 31.6}, "RPBE against r²SCAN+rVV10": {"on_each_member's_sign": {"agree": 3, "disagree": 0}, "on_each_pair's_order": {"agree": 3, "disagree": 0}, "mean_difference": 0.177, "mean_absolute_difference_as_percent_of_the_mean_size": 10.3, "mean_absolute_difference_in_changes_between_members_as_percent_of_their_mean_size": 131.6}}}, {"quantity": "the adsorption energy, in eV", "methods_and_checks": [{"for": ["AlMe₂(OiPr) monomer", "AlMe₂Cl monomer"], "about": "Plane-wave PAW DFT on slabs in VASP 6.6.1, with no zero-point terms. A learned potential proposed the structures, r²SCAN+rVV10 converged them, and any other method is a single point on those. This sort of step missed our check against measurements. Against 4 measured apparent activation energies, of silanes with silica's OH and of water with Al–CH₃, with zero-point terms added, r²SCAN+rVV10 was off by 0.27 eV on average (31% of their mean size), and too low in 2. On the same structures the error was 0.26 eV (30%) in HSE06-D3(BJ), 0.28 eV (33%) in rev-vdW-DF2, 0.48 eV (56%) in RPBE. Of 5 differences over 0.3 eV between those cases, r²SCAN+rVV10 had the right sign in 3, and was off by 0.45 eV (55%) on average. One reference was measured in supercritical CO₂, and one is our slope through two measured rates. No barrier of a metal precursor, or on a nitride, was checked. As a rough test of energies, one molecule's ligand exchanges in r²SCAN+rVV10 released this share of a whole cycle's measured heat, which includes the film's condensation: 72% for Al₂O₃. These checks, and any counts of repeated searches, are from calculations in our DFT code, another code. On our DFT code's structures for 81 cases, VASP's barriers and energies differed from that code's by a mean 0.016 eV in r²SCAN+rVV10 (1.4% of their mean size), by 0.009 eV or less in HSE06-D3(BJ) and RPBE (under 1%), and by 0.031 eV in rev-vdW-DF2 (3%). In the 38 quickest of 64 cases that were repeated whole, r²SCAN+rVV10's values differed by a median 0.013 eV (1%). But three of those searches ended with another path or site, and had values up to fourfold, or 1.5 eV, apart. RPBE has no dispersion term, so can put a state that dispersion binds, as it does a large adsorbed molecule, far too high. The methods' agreement is therefore also counted without it."}, {"for": ["AlMe₃ monomer"], "about": "Plane-wave PAW DFT on slabs in VASP 6.6.1, with no zero-point terms. A learned potential proposed the structures, r²SCAN+rVV10 converged them, and any other method is a single point on those. This sort of step missed our check against measurements. Against 4 measured apparent activation energies, of silanes with silica's OH and of water with Al–CH₃, with zero-point terms added, r²SCAN+rVV10 was off by 0.27 eV on average (31% of their mean size), and too low in 2. On the same structures the error was 0.26 eV (30%) in HSE06-D3(BJ), 0.28 eV (33%) in rev-vdW-DF2, 0.48 eV (56%) in RPBE. Of 5 differences over 0.3 eV between those cases, r²SCAN+rVV10 had the right sign in 3, and was off by 0.45 eV (55%) on average. One reference was measured in supercritical CO₂, and one is our slope through two measured rates. No barrier of a metal precursor, or on a nitride, was checked. As a rough test of energies, one molecule's ligand exchanges in r²SCAN+rVV10 released this share of a whole cycle's measured heat, which includes the film's condensation: 72% for Al₂O₃. These checks, and any counts of repeated searches, are from calculations in our DFT code, another code. On our DFT code's structures for 81 cases, VASP's barriers and energies differed from that code's by a mean 0.016 eV in r²SCAN+rVV10 (1.4% of their mean size), by 0.009 eV or less in HSE06-D3(BJ) and RPBE (under 1%), and by 0.031 eV in rev-vdW-DF2 (3%). In the 38 quickest of 64 cases that were repeated whole, r²SCAN+rVV10's values differed by a median 0.013 eV (1%). But three of those searches ended with another path or site, and had values up to fourfold, or 1.5 eV, apart. RPBE has no dispersion term, so can put a state that dispersion binds, as it does a large adsorbed molecule, far too high. The methods' agreement is therefore also counted without it. A value “on a cluster” is a hybrid's on the slab, corrected to the named method on a cluster that is cut from it, and so isn't independent of that hybrid's."}], "members": [{"member": "AlMe₂(OiPr) monomer", "r²SCAN+rVV10": -0.07, "HSE06-D3(BJ)": -0.08, "rev-vdW-DF2": -0.07, "RPBE": 0.05}, {"member": "AlMe₂Cl monomer", "r²SCAN+rVV10": -0.07, "HSE06-D3(BJ)": -0.09, "rev-vdW-DF2": -0.07, "RPBE": 0.04}, {"member": "AlMe₃ monomer", "note": "Its own record lists a doubt.", "r²SCAN+rVV10": -0.06, "CCSD(T) on a cluster": -0.06, "HSE06-D3(BJ)": -0.07, "rev-vdW-DF2": -0.08, "RPBE": 0.03, "ωB97M-V on a cluster": -0.06}], "agreement": {"margin": 0.03, "all methods but RPBE and CCSD(T) on a cluster and ωB97M-V on a cluster": {"on_each_member's_sign": {"agree": 3, "disagree": 0}, "on_each_pair's_order": {"agree": 0, "disagree": 0, "too_close_to_tell": 3}}, "all methods": {"on_each_member's_sign": {"agree": 0, "disagree": 2, "too_close_to_tell": 1}, "on_each_pair's_order": {"agree": 0, "disagree": 0, "too_close_to_tell": 3}}, "HSE06-D3(BJ) against r²SCAN+rVV10": {"on_each_member's_sign": {"agree": 3, "disagree": 0}, "on_each_pair's_order": {"agree": 0, "disagree": 0, "too_close_to_tell": 3}, "mean_difference": -0.0133, "mean_absolute_difference_as_percent_of_the_mean_size": 20.0, "mean_absolute_difference_in_changes_between_members_as_percent_of_their_mean_size": null}, "rev-vdW-DF2 against r²SCAN+rVV10": {"on_each_member's_sign": {"agree": 3, "disagree": 0}, "on_each_pair's_order": {"agree": 0, "disagree": 0, "too_close_to_tell": 3}, "mean_difference": -0.00667, "mean_absolute_difference_as_percent_of_the_mean_size": 10.0, "mean_absolute_difference_in_changes_between_members_as_percent_of_their_mean_size": null}, "RPBE against r²SCAN+rVV10": {"on_each_member's_sign": {"agree": 0, "disagree": 2, "too_close_to_tell": 1}, "on_each_pair's_order": {"agree": 0, "disagree": 0, "too_close_to_tell": 3}, "mean_difference": 0.107, "mean_absolute_difference_as_percent_of_the_mean_size": 160.0, "mean_absolute_difference_in_changes_between_members_as_percent_of_their_mean_size": null}}}, {"quantity": "the reaction energy, in eV", "methods_and_checks": [{"for": ["AlMe₂(OiPr) monomer", "AlMe₂Cl monomer"], "about": "Plane-wave PAW DFT on slabs in VASP 6.6.1, with no zero-point terms. A learned potential proposed the structures, r²SCAN+rVV10 converged them, and any other method is a single point on those. This sort of step missed our check against measurements. Against 4 measured apparent activation energies, of silanes with silica's OH and of water with Al–CH₃, with zero-point terms added, r²SCAN+rVV10 was off by 0.27 eV on average (31% of their mean size), and too low in 2. On the same structures the error was 0.26 eV (30%) in HSE06-D3(BJ), 0.28 eV (33%) in rev-vdW-DF2, 0.48 eV (56%) in RPBE. Of 5 differences over 0.3 eV between those cases, r²SCAN+rVV10 had the right sign in 3, and was off by 0.45 eV (55%) on average. One reference was measured in supercritical CO₂, and one is our slope through two measured rates. No barrier of a metal precursor, or on a nitride, was checked. As a rough test of energies, one molecule's ligand exchanges in r²SCAN+rVV10 released this share of a whole cycle's measured heat, which includes the film's condensation: 72% for Al₂O₃. These checks, and any counts of repeated searches, are from calculations in our DFT code, another code. On our DFT code's structures for 81 cases, VASP's barriers and energies differed from that code's by a mean 0.016 eV in r²SCAN+rVV10 (1.4% of their mean size), by 0.009 eV or less in HSE06-D3(BJ) and RPBE (under 1%), and by 0.031 eV in rev-vdW-DF2 (3%). In the 38 quickest of 64 cases that were repeated whole, r²SCAN+rVV10's values differed by a median 0.013 eV (1%). But three of those searches ended with another path or site, and had values up to fourfold, or 1.5 eV, apart. RPBE has no dispersion term, so can put a state that dispersion binds, as it does a large adsorbed molecule, far too high. The methods' agreement is therefore also counted without it."}, {"for": ["AlMe₃ monomer"], "about": "Plane-wave PAW DFT on slabs in VASP 6.6.1, with no zero-point terms. A learned potential proposed the structures, r²SCAN+rVV10 converged them, and any other method is a single point on those. This sort of step missed our check against measurements. Against 4 measured apparent activation energies, of silanes with silica's OH and of water with Al–CH₃, with zero-point terms added, r²SCAN+rVV10 was off by 0.27 eV on average (31% of their mean size), and too low in 2. On the same structures the error was 0.26 eV (30%) in HSE06-D3(BJ), 0.28 eV (33%) in rev-vdW-DF2, 0.48 eV (56%) in RPBE. Of 5 differences over 0.3 eV between those cases, r²SCAN+rVV10 had the right sign in 3, and was off by 0.45 eV (55%) on average. One reference was measured in supercritical CO₂, and one is our slope through two measured rates. No barrier of a metal precursor, or on a nitride, was checked. As a rough test of energies, one molecule's ligand exchanges in r²SCAN+rVV10 released this share of a whole cycle's measured heat, which includes the film's condensation: 72% for Al₂O₃. These checks, and any counts of repeated searches, are from calculations in our DFT code, another code. On our DFT code's structures for 81 cases, VASP's barriers and energies differed from that code's by a mean 0.016 eV in r²SCAN+rVV10 (1.4% of their mean size), by 0.009 eV or less in HSE06-D3(BJ) and RPBE (under 1%), and by 0.031 eV in rev-vdW-DF2 (3%). In the 38 quickest of 64 cases that were repeated whole, r²SCAN+rVV10's values differed by a median 0.013 eV (1%). But three of those searches ended with another path or site, and had values up to fourfold, or 1.5 eV, apart. RPBE has no dispersion term, so can put a state that dispersion binds, as it does a large adsorbed molecule, far too high. The methods' agreement is therefore also counted without it. A value “on a cluster” is a hybrid's on the slab, corrected to the named method on a cluster that is cut from it, and so isn't independent of that hybrid's."}], "members": [{"member": "AlMe₂(OiPr) monomer", "r²SCAN+rVV10": -0.17, "HSE06-D3(BJ)": -0.21, "rev-vdW-DF2": -0.17, "RPBE": -0.31}, {"member": "AlMe₂Cl monomer", "r²SCAN+rVV10": -0.14, "HSE06-D3(BJ)": -0.18, "rev-vdW-DF2": -0.14, "RPBE": -0.29}, {"member": "AlMe₃ monomer", "note": "Its own record lists a doubt.", "r²SCAN+rVV10": -0.31, "HSE06-D3(BJ)": -0.36, "rev-vdW-DF2": -0.34, "RPBE": -0.57}], "agreement": {"margin": 0.03, "all methods but RPBE": {"on_each_member's_sign": {"agree": 3, "disagree": 0}, "on_each_pair's_order": {"agree": 2, "disagree": 0, "too_close_to_tell": 1}}, "all methods": {"on_each_member's_sign": {"agree": 3, "disagree": 0}, "on_each_pair's_order": {"agree": 2, "disagree": 0, "too_close_to_tell": 1}}, "HSE06-D3(BJ) against r²SCAN+rVV10": {"on_each_member's_sign": {"agree": 3, "disagree": 0}, "on_each_pair's_order": {"agree": 2, "disagree": 0, "too_close_to_tell": 1}, "mean_difference": -0.0433, "mean_absolute_difference_as_percent_of_the_mean_size": 21.0, "mean_absolute_difference_in_changes_between_members_as_percent_of_their_mean_size": 5.9}, "rev-vdW-DF2 against r²SCAN+rVV10": {"on_each_member's_sign": {"agree": 3, "disagree": 0}, "on_each_pair's_order": {"agree": 2, "disagree": 0, "too_close_to_tell": 1}, "mean_difference": -0.01, "mean_absolute_difference_as_percent_of_the_mean_size": 4.8, "mean_absolute_difference_in_changes_between_members_as_percent_of_their_mean_size": 17.6}, "RPBE against r²SCAN+rVV10": {"on_each_member's_sign": {"agree": 3, "disagree": 0}, "on_each_pair's_order": {"agree": 2, "disagree": 0, "too_close_to_tell": 1}, "mean_difference": -0.183, "mean_absolute_difference_as_percent_of_the_mean_size": 88.7, "mean_absolute_difference_in_changes_between_members_as_percent_of_their_mean_size": 70.6}}}]}